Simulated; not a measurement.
{"formula": "Ni7Ge4", "space_group": "Imm2", "property": "surface energy and work function", "of": {"face": "(1 4 1)", "terminations": ["NiGe2, with 4 Ni at 0.34 Å beneath it as cut", "NiGe, with NiGe at 0.10 Å and 4 Ni at 0.38 Å beneath it as cut"]}, "method": {"name": "r²SCAN on a slab", "program": "dft", "known_error": "In our r²SCAN tests, work functions were 0.2 eV too low on average and up to 0.7 (37 faces of 16 crystals), and five elements' mean surface energies within 21% of measurement; compounds' are untested."}, "notes": ["The slab has no spin, so any moment that Ni would take up at the face is left out.", "The surface stress is rough: in our test on one face of a metal, it went from 0.8 to 1.9 N/m with the mesh and the thickness.", "The cut breaks 31.8 Ni–Ge (2.26 to 2.77 Å) and 19.7 Ni–Ni (2.44 to 2.66 Å) bonds per nm², for the two new faces together.", "The slab's two sides differ, so its energy and stress are their means, and any pair of numbers is in the order of the terminations.", "The slab is bare and stoichiometric. A learned potential (PET-OMat) chose its cut and starting positions, from which r²SCAN relaxed it, with its middle held. A reconstruction may have been missed, and no other thickness was tried."], "caution": "The crystal's structure or ground state is in some doubt; see the notes after the results.", "structure": {"cell": {"a": 3.91, "b": 9.964, "c": 6.798}, "sites": [["Ni", "2a", 0, 0, 0], ["Ni", "4d", 0, 0.1245, 0.3368], ["Ni", "4d", 0, 0.2433, 0.6673], ["Ni", "4d", 0, 0.3778, 0.3288], ["Ge", "2a", 0, 0, 0.6512], ["Ge", "2b", 0, 0.5, 0.6939], ["Ge", "4d", 0, 0.2484, 0.0005]], "relaxed_in": "r²SCAN", "starting_structure": "a calculated one from the Materials Project", "slab": {"atoms": 66, "thickness_A": 12.0, "surface_cell": {"a": 7.84, "b": 8.41, "gamma": 89.8}}}, "values": {"mean_surface_energy_J_per_m2": 1.59, "work_function_eV": [4.77, 4.87], "mean_tensile_surface_stress_averaged_over_directions_N_per_m": 2.6, "outer_atoms_move_out_from_slab_middle_A": [{"Ge": -0.05, "Ni": -0.2}, {"Ni": -0.35, "Ge": -0.17}]}, "ground_state": {"method": "r²SCAN", "program": "dft", "energy_above_hull_meV_per_atom": 26, "magnetic_order": "none"}, "notes_on_the_results": {"notes": ["Another cut of this face gives 1.61 J/m², as the mean of its two sides.", "The remaining notes are on the crystal's structure and ground state.", "Learned potentials relaxed some other structures of this formula and put them higher, and DFT didn't calculate them, so one may still be lower."]}, "run_times": {"this_property": ["The learned potential PET-OMat, first guess at the structure, which DFT may not use (11 atoms): 8 s on 4 vCPUs (Intel Xeon).", "The learned potential PET-OMat, screening and relaxations of candidate slabs, 4 runs (at most 112 atoms): from 36 s (1 face) to 4.2 min (15 faces) on 16 vCPUs, summing to 7.0 min.", "r²SCAN relaxation in a fixed cell (66 atoms, 24 k-points, cell with vacuum, 4 steps): 7 s on one H100 GPU.", "r²SCAN relaxation in a fixed cell (66 atoms, 25 k-points, cell with vacuum, 4 steps): 2.1 min on 16 vCPUs (AMD EPYC).", "r²SCAN single point, 2 runs (66 atoms, cell with vacuum): 7 s (49 k-points) and 8 s (48 k-points) on one H100 GPU.", "r²SCAN single point, 2 runs (11 atoms): 2.5 min (1,666 k-points) and 4.6 min (1,632 k-points) on 4 vCPUs (Intel Xeon 6975P-C).", "r²SCAN single point (11 atoms, 1,617 k-points): 2.3 min on 16 vCPUs (AMD EPYC).", "r²SCAN relaxation in a fixed cell, 2 runs (66 atoms, 25 k-points, cell with vacuum): 4.5 min (7 steps) and 6.9 min (11 steps) on 16 vCPUs (AMD EPYC).", "r²SCAN single point, 2 runs (66 atoms, 49 k-points, cell with vacuum): 3.0 to 3.6 min each on 16 vCPUs (AMD EPYC).", "Together these used 8.3 vCPU-hours and 22 s of an H100.", "These runs were for 4 cuts of its faces together."]}}